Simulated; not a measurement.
{"formula": "Ba2EuSbO6", "space_group": "Fm-3m", "property": "relaxed structure and formation energy", "method": {"name": "r²SCAN", "program": "dft", "known_error": "On oxides and halides in our tests, it missed measured formation enthalpies by 0.07 eV per atom and volumes by 1% on average. Its competing phases and elements may have used any of our builds. Put on one zero, their energies agreed within 0.13 meV per atom in nine of ten, but about one magnetic run in fifty ended in another state."}, "notes": ["The values with spin–orbit coupling rest on a further run, with no atom moved and the spins started along c. All the others leave it out.", "The hull is built from a list of measured and predicted phases of these elements, in the same method. Most of those were relaxed by a learned potential and then loosely by DFT, which in a few left the potential's cell as it was.", "r²SCAN puts Eu's filled 4f levels too high, which narrows the gap of a compound of divalent Eu or closes it, and its volume can be 5% too small. It also binds trivalent Eu too weakly, by about 0.6 eV for each Eu atom beyond its usual error, in our test against measurement.", "Beside the open 4f shell of trivalent Ce, Eu or Yb, the gap in r²SCAN usually opens at the 4f levels, and was 4 to 8 times too narrow in our tests on five oxides.", "r²SCAN can choose the wrong magnetic order, or give one to a crystal that really has none."], "caution": "Some of these results are doubtful; see the notes after them.", "structure": {"cell": {"a": 8.514}, "sites": [["Ba", "8c", 0.25, 0.25, 0.25], ["Eu", "4a", 0, 0, 0], ["Sb", "4b", 0.5, 0.5, 0.5], ["O", "24e", 0.2663, 0, 0]], "relaxed_in": "r²SCAN", "before_relaxation": {"source": "a measured one from the Crystallography Open Database", "space_group": "Fm-3m", "cell": {"a": 8.489}, "sites": [["Ba", "8c", 0.25, 0.25, 0.25], ["Eu", "4a", 0, 0, 0], ["Sb", "4b", 0.5, 0.5, 0.5], ["O", "24e", 0.265, 0, 0]]}}, "values": {"formation_energy_eV_per_atom": -2.743, "energy_above_hull_meV_per_atom": 0, "cohesive_energy_eV_per_atom": 5.33, "band_gap_eV": 0.43, "gap_is_direct": false, "least_direct_gap_eV": 0.52, "density_g_per_cm3": 6.93, "volume_Å3_per_atom": 15.43, "magnetic_order": "ferromagnetic", "kind_of_order_is_decided_in_this_method": false, "net_moment_μB_per_formula_unit": 6.0, "formation_energy_with_spin_orbit_eV_per_atom": -2.747, "band_gap_with_spin_orbit_eV": 0.41, "dimensions_of_bonding": 3, "is_polar": false, "nearest_neighbours_Å": {"Sb–O": 1.99, "Eu–O": 2.27, "Ba–O": 3.01}, "neighbours": {"Ba": "12 O at 3.01 Å [BaO₁₂ cuboctahedron]", "Eu": "6 O at 2.27 Å [EuO₆ octahedron]", "Sb": "6 O at 1.99 Å [SbO₆ octahedron]", "O": "1 Sb at 1.99 Å, 1 Eu at 2.27 Å and 4 Ba at 3.01 Å"}, "shortest_distances_of_other_pairs_Å": {"Ba–Eu": 3.69, "Ba–Sb": 3.69}, "lowest_mixture_of_other_formulas": [{"formula": "Ba4Sb2O9", "space_group": "P6_3/m", "share_of_atoms": 0.75, "formation_energy_eV_per_atom": -2.485, "structure_is_by_analogy": true}, {"formula": "Eu2O3", "space_group": "Ia-3", "share_of_atoms": 0.25, "formation_energy_eV_per_atom": -3.137}], "energy_above_that_mixture_meV_per_atom": -96}, "measured": ["Measured at an unlisted temperature: a = 8.489 Å (Zeitschrift für anorganische und allgemeine Chemie 510, 194, 1984; COD 1535913). The relaxed volume is 0.9% larger. In the measured cell, the relaxed fractional coordinates put every atom within 0.02 Å of its measured place.", "Measured: density 6.996 g/cm³.", "Measured: volume 15.29 Å³/atom (diffraction)."], "notes_on_the_results": {"notes": ["A learned potential took the relaxation's first steps, and DFT finished it. Its relaxation looked for no distortion of lower symmetry, except any that an order of spins or orbitals brings. A separate calculation of its harmonic phonons, in the same method, gave an imaginary mode. That may mean that the crystal would distort at 0 K, but in a metal or a magnet it can also be only an error of that calculation. These values are for the structure as given.", "Through its 12 O, Ba shares faces with 6 Ba, 4 Eu and 4 Sb, and corners with 12 Ba. Through its 6 O, Eu shares faces with 8 Ba, and corners with 6 Sb. Through its 6 O, Sb shares faces with 8 Ba, and corners with 6 Eu.", "The formation energy is relative to bcc Ba, distorted bcc Eu (antiferromagnetic in r²SCAN), rhombohedral Sb and O₂ molecules.", "Another structure of this formula, one built by analogy with a form of Ba₂NdSbO₆, in space group R-3, lies 2 meV per atom below the crystal, which counts as a tie, and has nearly the same volume.", "The relaxed crystal is itself among the listed phases, one from the Materials Project, and the Materials Project or the COD lists a sample in its space group.", "Its Eu has a moment of about 6 μB, which marks it as trivalent, or nearly so. The real trivalent ion has no moment in its ground state, since its orbital moment, which is left out here, cancels its spin. r²SCAN also puts its one empty majority-spin 4f level at or just above the Fermi level, which closes any real gap or makes it far too narrow.", "The magnetic order is undecided, since the lowest states are too close to rank with confidence.", "The gap depends on the order: in r²SCAN and on the same k-points, another state, with opposed spins and no net moment, has a gap that is 0.15 eV wider.", "A distortion to a lower symmetry strains the crystal by up to 0.3%, which is averaged out in the structure that is given.", "Both edges of the gap belong to the majority spin. The least direct gap within one spin lies at L."]}, "run_times": {"relaxation_and_ground_state": ["r²SCAN single point, 10 runs (spin-polarised): from 8 s (10 atoms, 5×5×5 k-mesh, light settings) to 1.8 min (20 atoms, 108 k-points, light settings) on 4 vCPUs (AMD EPYC), summing to 5.6 min.", "r²SCAN single point (20 atoms, 108 k-points, spin-polarised, light settings): 28 s on 16 vCPUs (AMD EPYC).", "r²SCAN relaxation, 2 runs (spin-polarised): 19 s (10 atoms, 6×6×6 k-mesh, 4 steps) and 1.7 min (20 atoms, 108 k-points, 7 steps) on 16 vCPUs.", "r²SCAN single point, 4 runs (10 atoms, spin-polarised): from 11 s (5×5×5 k-mesh, light settings) to 15 s (6×6×6 k-mesh) on 4 vCPUs (AMD EPYC), summing to 51 s.", "r²SCAN single point, 3 runs (20 atoms, spin-polarised): from 6 s to 12 s (both of those: 64 k-points, light settings) on 16 vCPUs (AMD EPYC), summing to 27 s.", "r²SCAN relaxation (10 atoms, 5×5×5 k-mesh, spin-polarised, 6 steps): 22 s on 16 vCPUs (Intel Xeon).", "r²SCAN single point with band energies (10 atoms, 6×6×6 k-mesh, bands at 102 k-points, spin-polarised): 10 s on 16 vCPUs (AMD EPYC).", "r²SCAN single point with band energies, 3 runs (10 atoms, spin-polarised): from 12 s (6×6×6 k-mesh, bands at 7 k-points) to 15 s (6×6×6 k-mesh, bands at 27 k-points) on 4 vCPUs (AMD EPYC), summing to 41 s.", "r²SCAN+SOC single point with band energies (10 atoms, 4×4×4 k-mesh, bands at 16 k-points): 2.1 min on 16 vCPUs (AMD EPYC).", "Together these used 2.0 vCPU-hours."]}}